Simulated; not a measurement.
{"formula": "K2Sn3I8", "space_group": "C2/m", "property": "Bader charges", "method": {"name": "r²SCAN+rVV10, with Bader's analysis of the density", "program": "our DFT code", "known_error": "In our tests on over 100 crystals, our DFT code's and VASP's mean charges of an element differed by 0.01 e in the median, and by about 0.3 e at most, in perchlorates, where our DFT code's match a calculation with all the electrons."}, "notes": ["Sites are numbered by element in the order of the structure's list, and are given only where an element's atoms differ by 0.05 e or more.", "A Bader charge is not an oxidation state: in a salt it's usually smaller, and in an alloy it also counts how the atoms share the space.", "Our own script averages the atoms' charges, and gives any maximum of the density on a bond between two like atoms of a non-metal or metalloid to those atoms.", "The values leave out spin–orbit coupling.", "The remaining notes are on the crystal's structure and ground state.", "The gap of a halide in r²SCAN+rVV10 is typically 25 to 35% too narrow, by our tests.", "With spin–orbit coupling a gap in r²SCAN+rVV10 is usually too narrow, so it needn't be nearer the real one than the gap without."], "values": {"mean_charges_e": {"K": 0.84, "Sn": 0.99, "I": -0.58}, "charges_of_unlike_sites_e": {"I1": -0.57, "I2": -0.55, "I3": -0.61}, "mean_basin_volumes_Å3": {"K": 23.0, "Sn": 25.2, "I": 53.2}}, "structure": {"cell": {"a": 17.09, "b": 9.011, "c": 7.916, "beta": 107.13}, "sites": [["K", "4i", 0.2554, 0, 0.8311], ["Sn", "2a", 0, 0, 0], ["Sn", "4h", 0, 0.2561, 0.5], ["I", "4i", 0.1174, 0, 0.3963], ["I", "4i", 0.3859, 0, 0.5656], ["I", "8j", 0.1099, 0.2477, 0.9001]], "relaxed_in": "r²SCAN+rVV10", "starting_structure": "a calculated one from the Alexandria database"}, "ground_state": {"method": "r²SCAN+rVV10", "program": "our DFT code", "energy_above_hull_meV_per_atom": 31, "magnetic_order": "none"}, "notes_on_the_results": {"notes": ["The basins leave out 6% of the cell, where the density is under 0.001 electrons per bohr³."]}, "run_times": {"this_property": ["Our DFT code, r²SCAN+rVV10 single point with Bader charges (13 atoms, 64 k-points): 9 s on 16 vCPUs (AMD EPYC)."]}}